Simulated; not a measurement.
{"material": "amorphous Al₀.₆Si₀.₄O₁.₂₄N₀.₃₁ on GaN", "family": "amorphous insulators on GaN and silicon carbide", "design": {"channel": "GaN", "host": "Al", "guest": "Si", "share": 0.4, "nitrogen": 0.2}, "what": "one cell of amorphous Al₀.₆Si₀.₄O₁.₂₄N₀.₃₁", "formula": "Al29N15O59Si19", "method": "Quenched from the melt with the learned potential PET-MAD, which also gave the vibrations, and relaxed with its cell in r²SCAN (our DFT code). The gap with vibrations is from one snapshot, so its difference from the gap at rest is noisy. A gap is at Γ. It passes over one filled level for every 20 anions, and up to as many empty ones that are spread over fewer than ten atoms. The optical permittivity is from r²SCAN in VASP.", "check_against_measurements": {"summary": "Barriers for holes were compared with 18 photoemission values from three groups, mostly of simple oxides on GaN. A change of insulator within one group's values was 0.63 eV off, against 1.03 eV for predicting no change, but among the metal oxides alone it was hardly better than predicting no change. Barriers for electrons failed the same check (1.6 eV off, no better than no change), and oxynitrides, the interface's own dipole and the other properties are unchecked.", "properties": {"barrier for holes": {"bar": "missed, with an error in a change of 0.63 eV, where 0.5 was allowed and predicting no change gives 1.03", "least_change_taken_as_resolved": "0.65 eV"}}, "failed": {"barrier for electrons": "an error in a change of 1.63 eV, against a bar of 0.50 and 1.60 for predicting no change"}}, "known_limit": "Against 12 measured cases on GaN and SiC, ten of this method's conduction edges were within about 0.8 eV, as often high as low. MgO's was about 3 eV too low, and that of an oxide of Al and Ti 1.5 eV too high. So a change in the barrier for electrons between insulators was no better than predicting none.", "caveats": ["By our own rule, a cell is partly crystallised if its cations' strongest Bragg peak is over half a perfect crystal's. Glassy ones have 0.15 to 0.4 of it, and some lie between.", "The hybrid's gaps of these glasses can miss those of real films by about 2 eV either way. Silica's is 9.9 eV against a measured 8.9 (Afanas'ev and Stesmans, 2000), and MgO's barriers on GaN are 2.3 eV for holes and 0.1 for electrons, against a measured 1.2 and 2.8 (Supardan and colleagues, 2019)."], "quench_ps": 13.8, "partly_crystallised": false, "density_g_cm3": 2.565, "optical_permittivity_zz": 2.604, "gap_ev": {"r2scan": 4.128, "hse06": 5.091, "dielectric_dependent_pbe0": 7.068, "dielectric_dependent_pbe0_with_vibrations": 6.859}, "cations": {"Al": {"anions_around": 4.172, "median_bond_angstrom": 1.82}, "Si": {"anions_around": 4.053, "median_bond_angstrom": 1.654}}, "largest_force_left_ev_angstrom": 0.044, "structure_from_learned_potential": {"lattice_angstrom": [[11.713, 0.0, 0.0], [0.0, 11.713, 0.0], [0.0, 0.0, 11.713]], "sites_fractional": [["Al", 0.3451, 0.2159, 0.0511], ["Al", 0.5994, 0.76, 0.0993], ["O", 0.8712, 0.6907, 0.0212], ["Al", 0.912, 0.4503, 0.3327], ["N", 0.9215, 0.3328, 0.2262], ["O", 0.0105, 0.3071, 0.6067], ["O", 0.7103, 0.8367, 0.0338], ["Si", 0.7296, 0.2831, 0.4631], ["Si", 0.1344, 0.1607, 0.8815], ["O", 0.2862, 0.8064, 0.8926], ["Al", 0.9379, 0.3369, 0.8663], ["O", 0.4778, 0.8345, 0.1129], ["Al", 0.3237, 0.3053, 0.6059], ["N", 0.081, 0.8978, 0.6281], ["N", 0.6849, 0.7465, 0.4221], ["N", 0.766, 0.7809, 0.8155], ["Al", 0.5092, 0.8874, 0.6144], ["Si", 0.2574, 0.5205, 0.7093], ["N", 0.3459, 0.6275, 0.7345], ["Si", 0.9395, 0.7601, 0.1206], ["O", 0.2816, 0.3789, 0.7393], ["O", 0.7966, 0.4058, 0.4432], ["O", 0.4217, 0.2688, 0.1751], ["O", 0.0288, 0.0883, 0.941], ["Si", 0.7598, 0.8822, 0.7208], ["Si", 0.0553, 0.5493, 0.743], ["O", 0.4816, 0.2266, 0.9731], ["O", 0.7668, 0.2322, 0.5881], ["Al", 0.6877, 0.5182, 0.7527], ["O", 0.2122, 0.2945, 0.4987], ["O", 0.0939, 0.2979, 0.8879], ["Al", 0.7153, 0.2415, 0.7412], ["Al", 0.9894, 0.7257, 0.3309], ["O", 0.7579, 0.195, 0.363], ["O", 0.355, 0.1423, 0.3812], ["Al", 0.8864, 0.0877, 0.864], ["O", 0.8069, 0.9701, 0.417], ["O", 0.32, 0.5197, 0.1946], ["Al", 0.1836, 0.0129, 0.6588], ["Si", 0.5136, 0.4204, 0.4731], ["O", 0.6387, 0.1297, 0.8003], ["O", 0.5738, 0.6093, 0.7412], ["O", 0.0819, 0.6849, 0.4428], ["Al", 0.2817, 0.6573, 0.8817], ["O", 0.8541, 0.843, 0.6094], ["Al", 0.0191, 0.2131, 0.2535], ["O", 0.4425, 0.4339, 0.3572], ["Si", 0.6921, 0.1486, 0.2478], ["O", 0.4883, 0.7368, 0.5703], ["O", 0.3096, 0.9574, 0.7154], ["N", 0.5205, 0.4558, 0.0832], ["N", 0.1732, 0.54, 0.8385], ["O", 0.0412, 0.2141, 0.4078], ["Al", 0.5502, 0.3041, 0.095], ["O", 0.6565, 0.6642, 0.2081], ["Al", 0.4276, 0.1413, 0.2507], ["O", 0.9643, 0.4552, 0.7819], ["O", 0.0191, 0.883, 0.3624], ["O", 0.7794, 0.5797, 0.6332], ["Al", 0.2146, 0.3927, 0.8872], ["Al", 0.913, 0.203, 0.6343], ["Al", 0.541, 0.1085, 0.9048], ["O", 0.5999, 0.5353, 0.4811], ["Al", 0.5457, 0.6783, 0.4401], ["O", 0.7815, 0.5813, 0.8558], ["Si", 0.3603, 0.5427, 0.3241], ["Al", 0.454, 0.9667, 0.0604], ["O", 0.4386, 0.6551, 0.3432], ["O", 0.4249, 0.4104, 0.5767], ["O", 0.3554, 0.5944, 0.9895], ["O", 0.9921, 0.8763, 0.0681], ["N", 0.8708, 0.2171, 0.7854], ["O", 0.6673, 0.3769, 0.7533], ["O", 0.5892, 0.0349, 0.0287], ["N", 0.6944, 0.2535, 0.1445], ["O", 0.9686, 0.0705, 0.2088], ["N", 0.1446, 0.5325, 0.6196], ["O", 0.4691, 0.8208, 0.7552], ["O", 0.1375, 0.1198, 0.7516], ["O", 0.033, 0.6869, 0.191], ["Si", 0.3802, 0.4885, 0.0724], ["Al", 0.9716, 0.0195, 0.0675], ["N", 0.8521, 0.8023, 0.2385], ["Si", 0.0723, 0.3268, 0.4879], ["Si", 0.7602, 0.7058, 0.3014], ["Si", 0.9502, 0.9469, 0.6381], ["O", 0.8713, 0.9732, 0.762], ["O", 0.2566, 0.5471, 0.4155], ["Si", 0.818, 0.341, 0.1229], ["Si", 0.4707, 0.683, 0.7017], ["O", 0.3712, 0.1652, 0.605], ["O", 0.7548, 0.027, 0.2056], ["O", 0.2494, 0.1597, 0.951], ["O", 0.7691, 0.4708, 0.13], ["O", 0.8737, 0.3205, 0.9972], ["O", 0.4441, 0.9681, 0.5115], ["O", 0.9419, 0.0696, 0.5809], ["O", 0.5658, 0.1081, 0.2808], ["O", 0.6368, 0.6504, 0.997], ["Al", 0.8832, 0.9558, 0.294], ["Al", 0.6448, 0.5398, 0.1048], ["O", 0.8358, 0.0401, 0.994], ["N", 0.0436, 0.4514, 0.4222], ["Si", 0.3629, 0.8937, 0.8226], ["N", 0.8521, 0.6027, 0.3574], ["Al", 0.1099, 0.9121, 0.475], ["O", 0.5946, 0.3094, 0.4684], ["Al", 0.7211, 0.9809, 0.0659], ["Al", 0.197, 0.1709, 0.3875], ["Si", 0.1298, 0.5585, 0.4719], ["Al", 0.7594, 0.556, 0.4848], ["N", 0.657, 0.9174, 0.6301], ["N", 0.2113, 0.0356, 0.4957], ["O", 0.9937, 0.6705, 0.737], ["O", 0.3027, 0.3776, 0.0099], ["O", 0.1696, 0.1941, 0.2417], ["Al", 0.7366, 0.8755, 0.4975], ["Si", 0.3562, 0.071, 0.5044], ["O", 0.3706, 0.0682, 0.1292], ["Si", 0.7576, 0.7048, 0.94], ["Al", 0.8484, 0.6638, 0.7409], ["O", 0.4291, 0.9869, 0.9047]]}, "structure_after_r2scan": {"lattice_angstrom": [[11.951, -0.144, -0.152], [-0.144, 11.535, -0.108], [-0.152, -0.108, 11.606]], "sites_fractional": [["Al", 0.3488, 0.2116, 0.0469], ["Al", 0.6004, 0.7572, 0.0922], ["O", 0.8675, 0.6871, 0.0209], ["Al", 0.9109, 0.4528, 0.3371], ["N", 0.918, 0.3328, 0.2302], ["O", 0.0112, 0.3144, 0.6061], ["O", 0.7101, 0.8346, 0.0273], ["Si", 0.7269, 0.2867, 0.4626], ["Si", 0.1315, 0.1606, 0.8815], ["O", 0.2964, 0.8097, 0.8964], ["Al", 0.9413, 0.3416, 0.8715], ["O", 0.4839, 0.8331, 0.1073], ["Al", 0.3237, 0.3034, 0.6084], ["N", 0.0754, 0.8946, 0.6311], ["N", 0.6892, 0.7371, 0.4227], ["N", 0.7714, 0.779, 0.8141], ["Al", 0.5151, 0.8892, 0.6119], ["Si", 0.2579, 0.5235, 0.712], ["N", 0.3524, 0.6277, 0.7373], ["Si", 0.9371, 0.7598, 0.1208], ["O", 0.2782, 0.3801, 0.7391], ["O", 0.7923, 0.4121, 0.4412], ["O", 0.4219, 0.2662, 0.1765], ["O", 0.0265, 0.0904, 0.9416], ["Si", 0.7644, 0.8803, 0.7191], ["Si", 0.0603, 0.5562, 0.7476], ["O", 0.4823, 0.2261, 0.9729], ["O", 0.7689, 0.2359, 0.5867], ["Al", 0.6849, 0.5197, 0.746], ["O", 0.2108, 0.2952, 0.5009], ["O", 0.0945, 0.3, 0.8905], ["Al", 0.7182, 0.2429, 0.7392], ["Al", 0.9824, 0.7265, 0.3333], ["O", 0.7538, 0.1955, 0.3632], ["O", 0.3484, 0.135, 0.3796], ["Al", 0.8854, 0.092, 0.8647], ["O", 0.8007, 0.9703, 0.4151], ["O", 0.3176, 0.5135, 0.1955], ["Al", 0.179, 0.0117, 0.6566], ["Si", 0.5122, 0.4164, 0.4772], ["O", 0.643, 0.1307, 0.8007], ["O", 0.5765, 0.6144, 0.7387], ["O", 0.0922, 0.7015, 0.4449], ["Al", 0.2935, 0.6595, 0.8867], ["O", 0.8534, 0.8419, 0.6066], ["Al", 0.0153, 0.2141, 0.2547], ["O", 0.4326, 0.4294, 0.3649], ["Si", 0.6879, 0.1468, 0.246], ["O", 0.4904, 0.7352, 0.5672], ["O", 0.301, 0.9554, 0.7147], ["N", 0.5204, 0.4553, 0.0916], ["N", 0.1797, 0.5448, 0.8415], ["O", 0.0401, 0.2142, 0.4091], ["Al", 0.5492, 0.3025, 0.1002], ["O", 0.6579, 0.6638, 0.2041], ["Al", 0.4252, 0.1376, 0.2524], ["O", 0.9705, 0.4611, 0.7886], ["O", 0.0082, 0.8826, 0.3685], ["O", 0.7796, 0.5798, 0.6327], ["Al", 0.2159, 0.3943, 0.8882], ["Al", 0.9135, 0.2086, 0.6328], ["Al", 0.5456, 0.1114, 0.9029], ["O", 0.5983, 0.5334, 0.4821], ["Al", 0.5477, 0.675, 0.4386], ["O", 0.7801, 0.5769, 0.8547], ["Si", 0.3581, 0.5406, 0.3266], ["Al", 0.4584, 0.9662, 0.0559], ["O", 0.4403, 0.6534, 0.3405], ["O", 0.43, 0.4054, 0.5835], ["O", 0.3653, 0.597, 0.9956], ["O", 0.9938, 0.8739, 0.0667], ["N", 0.8716, 0.2223, 0.7849], ["O", 0.6626, 0.376, 0.7453], ["O", 0.5924, 0.0348, 0.0256], ["N", 0.6924, 0.253, 0.1435], ["O", 0.9621, 0.0688, 0.2102], ["N", 0.1462, 0.5434, 0.6224], ["O", 0.4691, 0.8269, 0.7513], ["O", 0.1331, 0.121, 0.7494], ["O", 0.0256, 0.6857, 0.1949], ["Si", 0.3841, 0.4872, 0.076], ["Al", 0.9712, 0.0181, 0.0668], ["N", 0.849, 0.804, 0.2339], ["Si", 0.0748, 0.3306, 0.4888], ["Si", 0.7618, 0.7061, 0.298], ["Si", 0.9507, 0.9485, 0.6366], ["O", 0.8737, 0.9753, 0.761], ["O", 0.2571, 0.5558, 0.4174], ["Si", 0.8165, 0.3404, 0.1243], ["Si", 0.4732, 0.6847, 0.7], ["O", 0.3648, 0.1612, 0.6063], ["O", 0.75, 0.0261, 0.2046], ["O", 0.2465, 0.1566, 0.9501], ["O", 0.7693, 0.4716, 0.1293], ["O", 0.8743, 0.3207, 0.9993], ["O", 0.4428, 0.967, 0.5126], ["O", 0.9417, 0.0726, 0.5813], ["O", 0.5627, 0.1068, 0.2777], ["O", 0.6366, 0.6447, 0.9903], ["Al", 0.8807, 0.9576, 0.2969], ["Al", 0.6471, 0.5372, 0.1009], ["O", 0.8369, 0.0391, 0.9931], ["N", 0.0462, 0.4582, 0.423], ["Si", 0.3639, 0.8972, 0.8184], ["N", 0.8563, 0.6082, 0.3589], ["Al", 0.1094, 0.8803, 0.4791], ["O", 0.5937, 0.3077, 0.4671], ["Al", 0.7218, 0.9818, 0.0616], ["Al", 0.191, 0.1621, 0.3875], ["Si", 0.1341, 0.5675, 0.4742], ["Al", 0.7564, 0.5658, 0.4822], ["N", 0.661, 0.9159, 0.6294], ["N", 0.2084, 0.0216, 0.4926], ["O", 0.9956, 0.675, 0.7415], ["O", 0.3076, 0.3756, 0.0079], ["O", 0.1613, 0.1908, 0.2421], ["Al", 0.7379, 0.8741, 0.4978], ["Si", 0.3497, 0.0631, 0.504], ["O", 0.3725, 0.0632, 0.1245], ["Si", 0.756, 0.7043, 0.9382], ["Al", 0.8532, 0.6592, 0.746], ["O", 0.4326, 0.9937, 0.8994]]}, "run_times": ["r²SCAN and HSE06 on the channel's crystal in our DFT code (4 atoms): 11 s on 16 vCPUs (Intel Xeon).", "melt, quench and vibrations of the glass with PET-MAD, 6 runs (122 atoms): 1,473 to 1,569 s each on 4 vCPUs (Intel Xeon).", "r²SCAN relaxation of the glass in our DFT code, 6 runs (122 atoms): 117 to 403 s each on 16 vCPUs (AMD EPYC, Intel Xeon).", "levels of the glass in our DFT code, once with HSE06 and twice with dielectric-dependent PBE0, 6 runs (122 atoms): 204 to 504 s each on 16 vCPUs (Intel Xeon).", "melt and quench of the insulator on the channel with PET-MAD, 10 runs (311 atoms): 795 to 2,153 s each on 16 vCPUs (AMD EPYC, Intel Xeon).", "r²SCAN relaxation of the stack in our DFT code, 10 runs (401 atoms): 369 to 894 s each on 16 vCPUs (AMD EPYC, Intel Xeon)."]}